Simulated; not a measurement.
{"formula": "BaNi2(AsO4)2", "space_group": "R-3", "property": "refractive index and optical absorption", "method": {"name": "r²SCAN+U by independent particles, moved to HSE06's gap, without excitons, local fields, phonons or spin–orbit coupling", "program": "dft", "known_error": "We have no test on magnets, and in our tests on 54 other crystals with direct gaps over 1.2 eV, it missed the refractive index measured below the gap by 3% on average."}, "notes": ["In a magnet one shift for all transitions is crude, and those within an ion's own shell, which colour many such crystals, are missing.", "The onsets share the error of HSE06's gap. In our tests on 44 magnetic insulators of 3d metals, HSE06 missed the measured gap, mostly an edge of absorption, by 0.7 eV on average, and was usually too wide.", "The remaining notes are on the crystal's structure and ground state.", "In our tests on oxides of divalent Mn or Ni, the gap in r²SCAN with a U was mostly too narrow, by up to 1.8 eV.", "r²SCAN+U can choose the wrong magnetic order, or give one to a crystal that really has none."], "caution": "Some of these results are doubtful; see the notes after them.", "structure": {"cell": {"a": 4.961, "c": 23.681}, "sites": [["Ba", "3a", 0, 0, 0], ["Ni", "6c", 0, 0, 0.1688], ["As", "6c", 0, 0, 0.4268], ["O", "6c", 0, 0, 0.3566], ["O", "18f", 0.0099, 0.3341, 0.1157]], "relaxed_in": "r²SCAN+U (U = 2.4 eV on Ni)", "starting_structure": "a measured one from the Crystallography Open Database"}, "values": {"refractive_index_at_long_wavelengths": 1.83, "electronic_permittivity": 3.36, "refractive_index_at_589_nm": 1.86, "refractive_index_at_589_nm_by_polarisation": {"across c": 1.87, "along c": 1.85}, "birefringence_at_long_wavelengths": 0.022, "birefringence_at_589_nm": 0.025, "abbe_number": 43, "onset_of_direct_absorption_at_1_per_μm_eV": 5.44, "onset_above_band_gap_eV": 0.55, "onset_of_direct_absorption_at_10_per_μm_eV": 5.66, "direct_absorption_at_589_nm_per_μm": 0, "efficiency_of_an_ideal_solar_cell_0.5_μm_thick_by_direct_absorption_percent": 0.0}, "ground_state": {"method": "r²SCAN+U", "program": "dft", "energy_above_hull_meV_per_atom": 0, "magnetic_order": "antiferromagnetic"}, "notes_on_the_results": {"notes": ["Every transition is moved up by 1.10 eV, which makes the least direct gap 4.89 eV, as in HSE06. That is also its band gap.", "The transition across r²SCAN+U's least direct gap is forbidden or nearly so: its Kane energy 2|p|²/m is under 0.01 eV. The first transition at that point whose mean Kane energy is 1 eV or more lies 1.12 eV higher.", "Direct absorption that is under 1 per μm, but can still matter in a thick piece, begins at the least direct gap of 4.89 eV.", "Some polarisation reaches 1 per μm at 5.41 eV, and at 5.58 eV all of them do, a spread of 0.17 eV. By axis, it is first reached at 5.43 eV across c and 5.57 eV along c.", "Up to 12 eV, the mean ε₂, smoothed, has peaks of 2.7 at 7.1 eV, 2.5 at 8.2 eV and 3.2 at 10.1 eV.", "The order of its spins splits polarisations that the given structure makes alike, so the spread of the onsets is unsure, and the birefringence may owe something to that order."]}, "run_times": {"this_property": ["HSE06 single point with band energies (26 atoms, 16 k-points, bands at 1 k-point, spin-polarised): 3.1 min on 16 vCPUs (AMD EPYC).", "r²SCAN+U single point with independent-particle optics, 2 runs (26 atoms, 128 k-points, spin-polarised): 49 s (1 k-point for the optics, 74 empty bands) and 1.9 h (104 empty bands) on 16 vCPUs.", "Together these used 32 vCPU-hours."]}}